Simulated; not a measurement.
{"formula": "Hf5Sn3", "space_group": "P6_3/mcm", "property": "relaxed structure and ground state", "method": {"name": "optB86b-vdW", "program": "VASP 6.6.1", "in_general": "The crystal is relaxed with density functional theory in VASP, a plane-wave PAW code, using optB86b-vdW, a nonlocal van der Waals functional, with spin. DFT starts from a learned potential's guess (PET-MAD or PET-OMat) where that lies near the starting structure, and from the starting structure too where the guess goes far. A few collinear magnetic orders are tried wherever a moment survives, and the relaxation keeps the starting symmetry unless such an order lowers it. All this is at 0 K, for perfectly ordered crystals, without zero-point energy, spin–orbit coupling or a Hubbard U. VASP gives the energies, forces and stresses, and our own optimiser moves the atoms and the cell, with the stress corrected for the finite cutoff."}, "values": {"volume_Å3_per_atom": 21.59, "density_g_per_cm3": 12.0, "formation_energy_eV_per_atom": -0.404, "band_gap_eV": 0.0, "magnetic_order": "none"}, "structure": {"cell": {"a": 8.382, "c": 5.678}, "sites": [["Hf", "4d", "1/3", "2/3", 0], ["Hf", "6g", 0.2438, 0, 0.25], ["Sn", "6g", 0.607, 0, 0.25]], "relaxed_in": "optB86b-vdW", "starting_structure": "a measured one from the Crystallography Open Database", "before_relaxation": {"space_group": "P6_3/mcm", "cell": {"a": 8.376, "c": 5.737}, "sites": [["Hf", "4d", "1/3", "2/3", 0], ["Hf", "6g", 0.24, 0, 0.25], ["Sn", "6g", 0.615, 0, 0.25]]}}, "measured": ["Measured at an unlisted temperature: a = 8.376 Å and c = 5.737 Å (Monatshefte für Chemie 91, 1174, 1960; COD 1523285). The relaxed volume is 0.9% smaller. In the measured cell, the relaxed fractional coordinates put every atom within 0.07 Å of its measured place."], "notes_on_the_results": {"notes": ["Relaxed Hf₅Sn₃: space group P6_3/mcm, 16 atoms in the primitive cell, 21.59 Å³ per atom, 12.00 g/cm³", "Neighbours: Hf1 has 8 Hf (2 at 2.84 and 6 at 3.53 Å) and 6 Sn at 2.95 Å. Hf2 has 5 Sn (2 at 2.88, 1 at 3.04 and 2 at 3.10 Å) and 10 Hf (4 at 3.50, 4 at 3.53 and 2 at 3.54 Å). Sn has 9 Hf at 2.88 to 3.10 Å and 2 Sn at 3.36 Å.", "Formation energy: −0.404 eV per atom, from hcp Hf (space group P6_3/mmc) and white Sn (space group I4_1/amd; optB86b-vdW puts this form 23 meV per atom lower than grey Sn).", "Magnetism: no moments. No lower state came from starting with parallel spins.", "Band gap (optB86b-vdW): none, so it is a metal. The density of states at the Fermi level, averaged over about 0.1 eV, is 0.50 per eV per atom."]}, "run_times": {"this_calculation": ["VASP, optB86b-vdW single point, 4 runs (16 atoms): from 1.7 min (96 k-points, light settings) to 41 min (96 k-points, spin-polarised, light settings) on 32 vCPUs, summing to 52 min.", "The learned potential PET-OMat, finite-difference Hessian to precondition DFT's relaxation, 2 runs (16 atoms): 8 to 10 s each on 4 vCPUs.", "VASP, optB86b-vdW relaxation, 2 runs (16 atoms, 3 steps): 5.6 min (96 k-points) and 8.6 min (175 k-points) on 32 vCPUs.", "VASP, optB86b-vdW single point with band energies (16 atoms, 175 k-points, bands at 68 k-points): 7.8 min on 32 vCPUs (AMD EPYC).", "Together these used 39 vCPU-hours."]}}